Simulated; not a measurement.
{"formula": "CaPtSi", "space_group": "Pnma", "property": "plasma frequency and Fermi velocity", "method": {"name": "r²SCAN", "program": "The DFT code and BoltzTraP2 26.3.1", "known_error": "In our tests on 28 metals, its plasma frequencies missed the measured ones by 13% in the median and were mostly too high, most of all in the magnets Fe and FeSn, at 1.7 and 2.6 times the measured."}, "notes": ["BoltzTraP2 interpolated the bands from 1078 irreducible k-points. The sums over the Fermi surface are at 300 K, without spin–orbit coupling. The plasma frequency is Drude's, unscreened. All electrons are taken to have one mean free path λ, which isn't calculated. Correlations that make electrons heavier are left out.", "The remaining notes are on the crystal's structure and ground state.", "A real form can lie above another if it is made at high pressure or temperature. DFT can also misrank two forms, as r²SCAN puts rutile above anatase, and hcp Co above bcc."], "values": {"plasma_frequency_eV": 4.21, "rms_fermi_velocity_1e5_m_per_s": 5.33, "resistivity_times_mean_free_path_1e-16_ohm_m2": 16.2, "lowest_plasma_frequency_eV": 3.5, "highest_plasma_frequency_eV": 5.04, "resistivity_times_mean_free_path_along_best_axis_1e-16_ohm_m2": 12.1, "resistivity_times_mean_free_path_along_worst_axis_1e-16_ohm_m2": 21.8}, "structure": {"cell": {"a": 7.144, "b": 4.355, "c": 7.184}, "sites": [["Ca", "4c", 0.0061, 0.25, 0.1882], ["Pt", "4c", 0.3099, 0.25, 0.9027], ["Si", "4c", 0.1738, 0.25, 0.5821]], "relaxed_in": "r²SCAN", "starting_structure": "a calculated one from the Materials Project"}, "ground_state": {"method": "r²SCAN", "program": "dft", "energy_above_hull_meV_per_atom": 61, "magnetic_order": "none"}, "notes_on_the_results": {"notes": ["The plasma frequency is 5.04 eV along b, 3.94 along c and 3.50 along a, with a root mean square of 4.21.", "The resistivity times λ is 12.1 × 10⁻¹⁶ Ω m² along b, 17.7 along c and 21.8 along a, with a harmonic mean of 16.2.", "The remaining notes are on the crystal's structure and ground state.", "The crystal lies 61 meV per atom above another structure of this formula, one from the Materials Project in space group P2_13."]}, "run_times": {"this_property": ["r²SCAN single point with band energies, 7 runs (12 atoms, 192 k-points): from 8 s (bands at 69 k-points) to 32 s (bands at 1,078 k-points) on 16 vCPUs (AMD EPYC), summing to 1.9 min.", "BoltzTraP2, band interpolation and Boltzmann transport, 4 runs (12 atoms, 8 bands): from 6 s (69 irreducible k-points) to 10 s (1,078 irreducible k-points) on 4 vCPUs (AMD EPYC), summing to 28 s.", "Together these used 32 vCPU-minutes."]}}